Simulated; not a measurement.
{"formula": "CaMgAu4Sn2", "space_group": "R-3m", "property": "relaxed structure and formation energy", "method": {"name": "r²SCAN", "program": "dft", "known_error": "On alloys and other crystals with few anions or none in our tests, it missed measured formation enthalpies by 0.05 eV per atom and volumes by 1.5% on average. Its competing phases and elements may have used any of our builds. Put on one zero, their energies agreed within 0.13 meV per atom in nine of ten, but about one magnetic run in fifty ended in another state."}, "notes": ["A learned potential took the relaxation's first steps, and DFT finished it. No distortion of lower symmetry was looked for, except any that an order of spins or orbitals brings, so the crystal may be unstable against one.", "The values with spin–orbit coupling rest on a further run, with no atom moved. All the others leave it out.", "The hull is built from a list of measured and predicted phases of these elements, in the same method. Most of those were relaxed by a learned potential and then loosely by DFT, which in a few left the potential's cell as it was.", "In our tests the cohesive energies of 22 transition metals missed by 0.4 eV per atom on average, and a compound carries its elements' errors in proportion.", "The states at the Fermi level are averaged over about 0.1 eV.", "A label such as Au1 counts that element's sites, in the structure's order.", "The formation energy is relative to fcc Ca, hcp Mg, fcc Au and grey Sn.", "Our list of phases has no other structure of this formula, so none was compared.", "r²SCAN puts grey tin, the reference for Sn, about 0.1 eV per atom too far below white tin, the metal (against the real difference in Mehl et al., arXiv:2010.07168). So a metal's formation energy can be about 0.1 eV too high for each Sn atom, as our fit to measured intermetallics also finds, with a wide scatter. That changes its energy above the hull only where elemental Sn is a competing phase."], "caution": "Some of these results are doubtful; see the notes after them.", "values": {"formation_energy_eV_per_atom": -0.461, "energy_above_hull_meV_per_atom": 57, "cohesive_energy_eV_per_atom": 3.46, "band_gap_eV": 0.0, "states_at_fermi_level_per_eV_per_atom": 0.3, "unenhanced_sommerfeld_coefficient_mJ_per_K2_per_mol_of_atoms": 0.71, "density_g_per_cm3": 10.75, "volume_Å3_per_atom": 21.04, "magnetic_order": "none", "formation_energy_with_spin_orbit_eV_per_atom": -0.458, "band_gap_with_spin_orbit_eV": 0.0, "states_at_fermi_level_with_spin_orbit_per_eV_per_atom": 0.31, "dimensions_of_bonding": 3, "is_polar": false, "nearest_neighbours_Å": {"Mg–Au": 2.77, "Au–Sn": 2.8, "Ca–Au": 3.14}, "neighbours": {"Ca": "8 Au (6 at 3.14 and 2 at 3.68 Å) and 6 Sn at 3.44 Å", "Mg": "8 Au (2 at 2.77 and 6 at 2.81 Å) [cube]", "Au1": "3 Mg at 2.81 Å, 4 Sn (1 at 2.85 and 3 at 3.17 Å), 6 Au (3 at 3.02 and 3 at 3.48 Å) and 1 Ca at 3.68 Å", "Au2": "1 Mg at 2.77 Å, 4 Sn (3 at 2.80 and 1 at 3.62 Å), 3 Ca at 3.14 Å and 3 Au at 3.48 Å", "Sn": "8 Au (7 at 2.80 to 3.17 and 1 at 3.62 Å), 3 Ca at 3.44 Å and 3 Mg at 3.53 Å"}, "lowest_mixture_of_other_formulas": [{"formula": "CaAuSn", "space_group": "Pnma", "share_of_atoms": 0.375, "formation_energy_eV_per_atom": -0.802, "structure_is_from": "the Materials Project"}, {"formula": "MgAu3", "space_group": "Cmcm", "share_of_atoms": 0.333, "formation_energy_eV_per_atom": -0.408, "structure_is_from": "the Materials Project"}, {"formula": "AuSn", "space_group": "P6_3/mmc", "share_of_atoms": 0.167, "formation_energy_eV_per_atom": -0.13, "structure_is_from": "the Materials Project"}, {"formula": "MgAuSn", "space_group": "F-43m", "share_of_atoms": 0.125, "formation_energy_eV_per_atom": -0.473, "structure_is_from": "the Materials Project"}], "energy_above_that_mixture_meV_per_atom": 57}, "structure": {"cell": {"a": 4.747, "c": 25.871}, "sites": [["Ca", "3a", 0, 0, 0], ["Mg", "3b", 0, 0, 0.5], ["Au", "6c", 0, 0, 0.1424], ["Au", "6c", 0, 0, 0.3928], ["Sn", "6c", 0, 0, 0.2527]], "relaxed_in": "r²SCAN", "before_relaxation": {"source": "a calculated one from the Alexandria database", "space_group": "R-3m", "cell": {"a": 4.82, "c": 25.512}, "sites": [["Ca", "3a", 0, 0, 0], ["Mg", "3b", 0, 0, 0.5], ["Au", "6c", 0, 0, 0.1386], ["Au", "6c", 0, 0, 0.3887], ["Sn", "6c", 0, 0, 0.2521]]}}, "notes_on_the_results": {"notes": ["In a separate calculation of its elastic constants at 0 K, a strain lowered the structure's energy, so it came out mechanically unstable. These values are for it undistorted.", "No lower state came from starting with parallel spins."]}, "run_times": {"relaxation_and_ground_state": ["The learned potential PET-MAD, first guess at the structure, which DFT may not use (8 atoms): 14 s on 4 vCPUs (AMD EPYC).", "r²SCAN single point, 5 runs (8 atoms): from 6 s (242 k-points, light settings) to 12 s (242 k-points, spin-polarised, light settings) on 4 vCPUs (AMD EPYC), summing to 51 s.", "r²SCAN relaxation (8 atoms, 256 k-points, 6 steps): 11 s on 16 vCPUs (AMD EPYC).", "r²SCAN single point with band energies (8 atoms, 338 k-points, bands at 154 k-points): 10 s on 16 vCPUs (AMD EPYC).", "r²SCAN single point with density of states (8 atoms, 108 k-points, 864-point k-mesh for the density of states): 19 s on 4 vCPUs (AMD EPYC).", "r²SCAN+SOC single point with density of states (8 atoms, 108 k-points, 864-point k-mesh for the density of states): 20 s on 16 vCPUs (AMD EPYC).", "Together these used 17 vCPU-minutes."]}}